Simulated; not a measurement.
{"formula": "GaTe", "space_group": "R3m", "property": "band gap", "method": {"name": "HSE06, without phonons or spin–orbit coupling, but for the values that name the coupling", "program": "dft"}, "notes": ["The change that spin–orbit coupling makes to the gap is from HSE06 made self-consistent with it.", "In our tests on 16 gaps under 4 eV, HSE06 with the coupling was 0.2 eV narrower than measured on average, and it can be 1 eV narrower in an ionic crystal.", "Coordinates of k are in the reciprocal axes of the conventional cell."], "structure": {"cell": {"a": 4.071, "c": 25.381}, "sites": [["Ga", "3a", 0, 0, 0], ["Ga", "3a", 0, 0, 0.0956], ["Te", "3a", 0, 0, 0.2839], ["Te", "3a", 0, 0, 0.4785]], "relaxed_in": "r²SCAN+rVV10", "starting_structure": "a calculated one from the Alexandria database"}, "values": {"band_gap_eV": 0.98, "gap_type": "indirect", "valence_top_at": "zone-boundary point k = (0, 0, 1.5)", "conduction_bottom_at": "zone-boundary point k = (0, 0.5, 1)", "least_direct_gap_eV": 1.44, "least_direct_gap_at": "zone-boundary point k = (0, 0, 1.5)", "band_gap_with_spin_orbit_eV": 0.87, "least_direct_gap_with_spin_orbit_eV": 1.33}, "measured": ["Measured on GaTe (layered, C2/m): band gap 1.8 eV (0 K).", "Measured on GaTe (monoclinic layered, C2/m): band gap 1.66 eV (photoluminescence).", "Measured on GaTe (layered, C2/m): band gap 1.66 eV (300 K).", "Measured on GaTe (P63/mmc): smallest direct gap 1.45 eV (film, optical transmission)."], "ground_state": {"method": "r²SCAN+rVV10", "program": "dft", "energy_above_hull_meV_per_atom": 0, "band_gap_eV": 0.6, "band_gap_with_spin_orbit_eV": 0.51, "magnetic_order": "none"}, "notes_on_the_results": {"on_the_method": {"known_error": "In our tests on 27 semiconductors to which it gave under 1 eV, HSE06 missed the measured gap by 0.2 eV on average."}}, "run_times": {"this_property": ["HSE06 single point with band energies (4 atoms, 196 k-points, bands at 3 k-points): 25 s on 16 vCPUs (AMD EPYC).", "HSE06 single point (4 atoms, 32 k-points): 7 s on 16 vCPUs (AMD EPYC).", "HSE06+SOC single point (4 atoms, 32 k-points): 17 s on 16 vCPUs (AMD EPYC).", "Together these used 13 vCPU-minutes."]}}